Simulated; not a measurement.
{"formula": "PdPtAuZn", "space_group": "P4mm", "property": "orbital make-up of the electronic states", "method": {"name": "r²SCAN, with Löwdin's projections of the states", "program": "our DFT code", "known_error": "In our tests on 61 crystals, our DFT code and VASP agreed within 0.05 eV on a centre and 1 point on a share nine times in ten, but another choice of orbitals often changes a share by 10 to 60% of itself, and typically moves a centre by 0.1 eV, or by 0.3 for an early metal's d and 0.7 for a metal's p."}, "notes": ["Our DFT code projects the states on free atoms' orbitals, made orthogonal by Löwdin's method, and our own script averages over energy, so counts and shares are approximate.", "A shell's centre is the mean energy of the middle 80% of its filled states, over all its element's atoms, and its marks are the means around their 10% and 90% points. Its count includes its share of the bonds, so a formally empty shell has one too.", "In our tests against measurement (in arXiv:1505.05245 and arXiv:2007.11150), r²SCAN put the d states of Zn and Cd 1.6 to 3.2 eV too high.", "Energies are from the Fermi level, and states are counted down to −12 eV, or −17 for Zn 3d. A shell may have gaps between its marks, so its centre is a mean and needn't be a level. Weight in a distant band can pull a mark far out, and the centre too.", "Densities of states are of both spins, and are converged to about 5%, except beside narrow peaks and in dips. Those at the Fermi level are averaged over about 0.1 eV, so beside a steep edge they take in its tail.", "These states are calculated without spin–orbit coupling, which would split Au 5d and Pt 5d."], "caution": "Some of these results are doubtful; see the notes after them.", "structure": {"cell": {"a": 2.906, "c": 7.169}, "sites": [["Pd", "1a", 0, 0, 0], ["Pt", "1a", 0, 0, 0.4456], ["Au", "1b", 0.5, 0.5, 0.7263], ["Zn", "1b", 0.5, 0.5, 0.2223]], "relaxed_in": "r²SCAN", "starting_structure": "a calculated one from the Alexandria database"}, "values": {"filled_shells": {"Pd 4d": {"electrons_per_atom": 9.5, "centre_eV": -2.54, "lower_mark_eV": -4.9, "upper_mark_eV": -1.0}, "Pt 5d": {"electrons_per_atom": 9.3, "centre_eV": -2.87, "lower_mark_eV": -5.8, "upper_mark_eV": -1.0}, "Au 5d": {"electrons_per_atom": 9.7, "centre_eV": -4.04, "lower_mark_eV": -5.8, "upper_mark_eV": -1.5}, "Zn 3d": {"electrons_per_atom": 10.0, "centre_eV": -7.16, "lower_mark_eV": -7.5, "upper_mark_eV": -6.0}}, "states_at_the_fermi_level_per_eV_per_atom": 0.3, "mean_states_per_eV_per_atom_in_ranges_from_the_fermi_level": {"−1.5 to 0 eV": 1.01, "−0.3 to 0 eV": 0.33, "0 to 0.3 eV": 0.28, "0 to 1.5 eV": 0.25}, "shares_at_the_fermi_level_percent": {"Pt 5d": 28, "Pd 4d": 14, "Au 5d": 12, "Zn 3d": 1, "the rest": 45}, "states_at_the_fermi_level_per_eV_per_atom_of_its_element": {"Pd 4d": 0.17, "Pt 5d": 0.34, "Au 5d": 0.15, "Zn 3d": 0.009}}, "ground_state": {"method": "r²SCAN", "program": "our DFT code", "energy_above_hull_meV_per_atom": 25, "magnetic_order": "none"}, "notes_on_the_results": {"notes": ["Within 1.5 eV of the Fermi level the density of states, per eV and atom and averaged over about 0.1 eV, is highest (1.82) at −1.00 eV. Within 1.5 eV of the Fermi level it is lowest (0.22) at +0.70 eV.", "The rest of the states lies in shells that aren't named, such as most elements' outer s, or in no orbital, as between the atoms. At the Fermi level it is so large that the named shells are a poor description. Most metals' empty p shells aren't projected on, so their neighbours' counts and shares take in part of that weight."]}, "run_times": {"this_property": ["Our DFT code, r²SCAN single point with density of states (4 atoms, 720 k-points, 4,761-point k-mesh for the density of states): 36 s on 4 vCPUs (AMD EPYC)."]}}